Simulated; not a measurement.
{"film": "amorphous In–Ga–Zn oxide (In:Ga:Zn = 2:3:1)", "defect": "an oxygen vacancy", "method": "Plane-wave PAW DFT in VASP 6.6.1, with the potentials In_d, Ga_d_GW, Zn, O and H, at 450 eV, in a periodic amorphous cell of about 72 metal atoms, made self-consistent at the one k-point (¼, ¼, ¼). Each run begins with a rough one in PBEsol, which in a charged cell gives a BRMIX warning, as it starts from neutral atoms. Every run is a single point at a structure that r²SCAN relaxed in our DFT code, in a cell that a learned potential had quenched. A defect's structure is a minimum from a search about one site. It needn't be the lowest there, nor its charge the stable one. The cell has one defect for about 100 O, and a uniform background cancels any charge. Its O are matched to the perfect film's by the least movement, which also names any vacant site, and a distance from the defect is from the nearest of that site and its H. The O K edge is the absorption of X-rays by one O's 1s electron, in the dipole approximation, as the mean of three polarisations. The cell is made self-consistent, without spin, with a whole 1s electron or half of one taken from that O and from the cell, in the meta-GGA r²SCAN or LAK. With that density held, the empty levels are found at four special k-points. A line's energy is its level, plus the cost in total energy of the whole hole in the same functional, plus one constant for each method, which puts crystalline ZnO's highest peak at 537.6 eV, the median of seven published spectra, which span 1.1 eV. Lines are Gaussians, 1 eV wide at half height, and there are no vibrations or excitations of a second electron. Everything is for 528 to 548 eV. The edge is where the cross-section first reaches 0.25 Mb, the mean energy is weighted by it, and a peak is a maximum that stands out by 3% of the highest. An initial-state shift is the depth of r²SCAN's 1s level with no hole, less the mean in the perfect cell. For that, the levels of the half of the atoms that lie furthest from the defect are aligned with the perfect cell's. The O is the hydroxyl's, or at a vacancy the one within 4 Å whose level the vacancy changes most, up or down. It's compared with the O at the same site of the perfect film. A film's spectrum would be the mean over all its O. In, Ga and Zn count as bonded to O within 2.65, 2.35 and 2.5 Å, and to H within 2.45, 2.2 and 2.25, and H to O within 1.3.", "film's_making": "The film is modelled by 8 cubic, periodic and stoichiometric cells of 174 atoms, with no surface and no hydrogen of their own. A learned potential cooled each from a melt, at 10 K/ps from 1,900 to 700 K, at no pressure. r²SCAN relaxed the cells to zero pressure, though a cube keeps a shear stress of about 1 GPa, and aged them: it put a vacancy (neutral, and +2) or a proton at each O, or a hydride beside each metal atom, relaxed, undid that and relaxed again, and kept any form that was over 0.04 eV lower with no O–O or metal–metal bond. A wider search can still find lower ones. A sputtered or ALD film isn't made so, and its structure may differ.", "known_errors": "At three sites in r²SCAN with a whole hole, a 3×3×3 mesh in place of the four k-points changed the cross-section by 1% on average, and moved the edge and peaks by at most 0.1 eV, though a faint peak can come or go. No larger cell was tried, and no second code has repeated a spectrum.", "lab_check": "Six measured peaks of crystalline β-Ga₂O₃, In₂O₃ and Mg(OH)₂ were compared with our nearest ones. On the scale that we had fixed beforehand, from the highest peaks of ZnO and MgO, r²SCAN's with a whole hole were 1.0 eV off on average, or 30% of the peaks' spacing, which misses our bar of 15%. That matched different peaks of MgO, so after seeing the spectra we set the scale here on ZnO alone. On it the miss is 0.5 eV (15%) with a whole hole in either functional, which is no fresh test. Half a hole does as well on the oxides, but gives no separate first peak in the hydroxide. The heights weren't checked, and we found no measured spectrum of a film like these or of a defect.", "series": "O K edges: oxygen vacancies in amorphous In–Ga–Zn oxide (In:Ga:Zn = 2:3:1)", "cell": {"name": "cell 2, site 132", "atoms_with_no_defect": "In24 Ga36 Zn12 O102", "side_Å": 12.98, "film's_density_g/cm³": 5.81}, "charge": "0", "metals_about_the_vacant_site_in_the_perfect_film": "InGaZn", "atoms_within_4_Å_of_the_defect_or_described_below,_by_their_numbers_in_this_cell,_xyz_in_Å": "the vacant site: 0.00 0.00 0.00; Ga 56: 1.03 0.50 -0.74; O 101: 1.09 0.88 1.04; Zn 64: -0.52 0.20 1.95; In 16: -0.82 -1.39 -1.23; O 161: 2.20 -0.71 -1.66; O 159: -0.82 2.64 -1.03; O 153: -2.37 0.78 1.64; O 74: 1.95 2.03 -1.45; O 155: -0.95 -1.65 2.54; O 129: 0.30 -3.26 -0.18; O 160: -2.46 -2.19 -0.13; In 15: -2.33 2.37 0.35; Zn 71: 0.26 -2.94 1.74; Ga 58: 0.88 3.40 -0.82; O 98: 0.43 -2.41 -2.74; O 167: 0.10 1.46 3.40; O 72: -3.50 0.97 -0.82; Ga 59: 1.61 -0.99 -3.42; In 3: 1.76 2.58 2.36", "O": "atom 101", "is": "the most changed O within 4 Å", "neighbours_(and_how_many_O_each_metal_has)": "Ga at 1.82 Å (3 O), Zn at 1.97 Å (4 O), In at 2.26 Å (6 O)", "from_the_defect_Å": 1.74, "in_the_perfect_film": "Ga at 1.79 Å (4 O), In at 2.06 Å (6 O)", "moved_from_there_Å": 1.49, "initial-state_shift_in_r²SCAN_eV": -0.4, "of_which_the_change_from_the_perfect_film_eV": 0.71, "absorption_in_the_perfect_film": {"cross-section_in_Mb_at_every_0.5_eV_from_528_eV": {"r²SCAN, whole hole": "0.00 0.00 0.00 0.01 0.04 0.12 0.25 0.37 0.44 0.64 0.85 0.98 0.97 0.80 0.64 0.55 0.52 0.50 0.55 0.67 0.75 0.74 0.74 0.76 0.67 0.52 0.43 0.43 0.42 0.40 0.38 0.35 0.32 0.28 0.26 0.27 0.28 0.30 0.29 0.27 0.27", "r²SCAN, half a hole": "0.00 0.00 0.01 0.03 0.08 0.16 0.24 0.27 0.38 0.55 0.71 0.91 1.06 1.02 0.86 0.71 0.62 0.58 0.62 0.75 0.84 0.87 0.95 1.02 0.87 0.69 0.62 0.56 0.51 0.50 0.48 0.44 0.39 0.33 0.31 0.31 0.34 0.34 0.31 0.29 0.31", "LAK, whole hole": "0.00 0.00 0.00 0.01 0.05 0.14 0.26 0.35 0.43 0.66 0.87 0.98 0.97 0.81 0.63 0.52 0.49 0.48 0.55 0.65 0.71 0.69 0.71 0.73 0.66 0.51 0.42 0.43 0.42 0.39 0.36 0.34 0.31 0.28 0.26 0.26 0.28 0.29 0.27 0.25 0.26"}, "peaks_in_eV_(and_Mb)": {"r²SCAN, whole hole": "533.7 (1.00), 539.4 (0.76), 546.7 (0.30)", "r²SCAN, half a hole": "534.1 (1.07), 539.4 (1.02)", "LAK, whole hole": "533.7 (1.00), 539.4 (0.73), 546.5 (0.29)"}, "edge_eV": {"r²SCAN, whole hole": 530.99, "r²SCAN, half a hole": 531.17, "LAK, whole hole": 530.97}, "mean_energy_eV": {"r²SCAN, whole hole": 538.06, "r²SCAN, half a hole": 538.36, "LAK, whole hole": 537.99}}, "absorption_with_the_defect": {"cross-section_in_Mb_at_every_0.5_eV_from_528_eV": {"r²SCAN, whole hole": "0.00 0.00 0.00 0.00 0.01 0.03 0.11 0.27 0.57 0.92 0.92 0.70 0.72 0.77 0.77 0.74 0.73 0.71 0.60 0.56 0.58 0.54 0.49 0.45 0.44 0.52 0.59 0.56 0.47 0.40 0.35 0.35 0.34 0.34 0.37 0.41 0.39 0.38 0.41 0.40 0.39", "r²SCAN, half a hole": "0.00 0.00 0.00 0.01 0.04 0.09 0.17 0.33 0.57 0.84 0.86 0.83 0.86 0.83 0.81 0.88 0.94 0.83 0.74 0.75 0.69 0.64 0.59 0.53 0.58 0.70 0.73 0.65 0.54 0.46 0.43 0.41 0.39 0.40 0.44 0.43 0.43 0.46 0.46 0.44 0.42", "LAK, whole hole": "0.00 0.00 0.00 0.00 0.01 0.04 0.13 0.32 0.65 0.95 0.85 0.66 0.72 0.77 0.77 0.71 0.67 0.66 0.57 0.54 0.57 0.53 0.46 0.43 0.43 0.51 0.56 0.52 0.44 0.39 0.36 0.35 0.35 0.34 0.37 0.38 0.36 0.37 0.39 0.38 0.36"}, "peaks_in_eV_(and_Mb)": {"r²SCAN, whole hole": "532.7 (0.98), 534.6 (0.77), 541.0 (0.59)", "r²SCAN, half a hole": "532.7 (0.88), 534.0 (0.86), 535.9 (0.94), 540.8 (0.74), 546.7 (0.47)", "LAK, whole hole": "532.6 (0.97), 534.8 (0.77), 538.0 (0.57), 541.0 (0.56)"}, "edge_eV": {"r²SCAN, whole hole": 531.46, "r²SCAN, half a hole": 531.28, "LAK, whole hole": 531.36}, "mean_energy_eV": {"r²SCAN, whole hole": 538.47, "r²SCAN, half a hole": 538.54, "LAK, whole hole": 538.37}}, "change_from_the_perfect_film_eV": {"edge": {"r²SCAN, whole hole": 0.46, "r²SCAN, half a hole": 0.11, "LAK, whole hole": 0.39}, "mean energy": {"r²SCAN, whole hole": 0.41, "r²SCAN, half a hole": 0.18, "LAK, whole hole": 0.38}}, "run_times": ["r²SCAN ground state, with core levels and field gradients, in VASP, 2 runs (173 to 174 atoms): 625 to 697 s each on 16 vCPUs (AMD EPYC, Intel Xeon).", "r²SCAN single point with a core hole, and its absorption at that density, in VASP, 2 runs (173 to 174 atoms): 1,656 to 3,594 s each on 16 vCPUs (AMD EPYC).", "r²SCAN single point with half a core hole, and its absorption at that density, in VASP, 2 runs (173 to 174 atoms): 2,329 to 3,018 s each on 16 vCPUs (AMD EPYC, Intel Xeon).", "LAK single point with a core hole, and its absorption at that density, in VASP, 2 runs (173 to 174 atoms): 1,226 to 2,365 s each on 16 vCPUs (AMD EPYC, Intel Xeon).", "LAK ground state, with core levels and field gradients, in VASP, 2 runs (173 to 174 atoms): 823 to 854 s each on 16 vCPUs (AMD EPYC, Intel Xeon)."]}